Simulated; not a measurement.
{"formula": "Nb3V4Sn2", "space_group": "P-3m1", "property": "altermagnetism and spin splitting", "method": {"name": "r²SCAN", "program": "dft", "known_error": "Its classing of a given order agreed with a second analysis for all 137 antiferromagnets in our tests, so it is as sure as the calculated order and structure."}, "notes": ["These values belong to the calculated collinear order, which may well not be the real one, and another order would have others.", "In the calculated order, spins are opposed in all of the V1–V1 pairs at 2.73 Å and in all of the V2–V2 pairs at 3.15 Å. An element's sites are numbered as they come in the structure. The real crystal's pattern can be another.", "The values leave out spin–orbit coupling.", "The remaining notes are on the crystal's structure and ground state.", "r²SCAN can give a metal moments that are too large, or that the real one lacks, and can choose the wrong order.", "r²SCAN's large moments on V made several metals' volumes over 5% too large in our tests."], "structure": {"cell": {"a": 4.55, "c": 8.469}, "sites": [["Nb", "1a", 0, 0, 0], ["Nb", "2d", "1/3", "2/3", 0.4307], ["V", "2c", 0, 0, 0.3388], ["V", "2d", "1/3", "2/3", 0.1027], ["Sn", "2d", "1/3", "2/3", 0.7727]], "relaxed_in": "r²SCAN", "starting_structure": "a calculated one from the Alexandria database"}, "values": {"is_altermagnet": false, "largest_spin_moment_within_a_sphere_μB": 2.03}, "ground_state": {"method": "r²SCAN", "program": "dft", "energy_above_hull_meV_per_atom": 29, "magnetic_order": "antiferromagnetic"}, "notes_on_the_results": {"notes": ["It isn't an altermagnet, since an inversion takes one spin's atoms to the other's, which makes the two spins' bands the same at every k-point. None of the orders that were searched is one."]}}